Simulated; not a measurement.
{"formula": "MgFe3Cr8O16", "space_group": "P-4m2", "property": "refractive index and optical absorption", "method": {"name": "r²SCAN+U by independent particles, moved to HSE06's gap, without excitons, local fields, phonons or spin–orbit coupling", "program": "dft", "known_error": "We have no test on magnets, and in our tests on 54 other crystals with direct gaps over 1.2 eV, it missed the refractive index measured below the gap by 3% on average."}, "notes": ["In a magnet one shift for all transitions is crude, and those within an ion's own shell, which colour many such crystals, are missing. Its magnetic order, with its orbitals, has less symmetry than the given structure, and so adds to any difference between polarisations. Domains, or warmth, would average that part out.", "The onsets share the error of HSE06's gap. In our tests on 44 magnetic insulators of 3d metals, HSE06 missed the measured gap, mostly an edge of absorption, by 0.7 eV on average, and was usually too wide.", "The remaining notes are on the crystal's structure and ground state.", "In our tests on oxides, the gap in r²SCAN with a U missed measured ones by 0.5 eV on average, and was about as often too wide as too narrow.", "r²SCAN+U can choose the wrong magnetic order, or give one to a crystal that really has none."], "caution": "Some of these results are doubtful; see the notes after them.", "structure": {"cell": {"a": 5.89, "c": 8.49}, "sites": [["Mg", "1a", 0, 0, 0], ["Fe", "1c", 0.5, 0.5, 0.5], ["Fe", "2g", 0, 0.5, 0.2517], ["Cr", "4j", 0.2498, 0, 0.3735], ["Cr", "4k", 0.249, 0.5, 0.8758], ["O", "4j", 0.227, 0, 0.6088], ["O", "4j", 0.2697, 0, 0.1375], ["O", "4k", 0.227, 0.5, 0.6409], ["O", "4k", 0.2722, 0.5, 0.1101]], "relaxed_in": "r²SCAN+U (U = 2.5 eV on Fe and 1 eV on Cr)", "starting_structure": "a calculated one from the Materials Project"}, "values": {"refractive_index_at_long_wavelengths": 2.15, "electronic_permittivity": 4.61, "refractive_index_at_589_nm": 2.23, "refractive_index_at_589_nm_by_polarisation": {"across c": 2.26, "along c": 2.18}, "birefringence_at_long_wavelengths": 0.046, "birefringence_at_589_nm": 0.076, "abbe_number": null, "onset_of_direct_absorption_at_1_per_μm_eV": 2.83, "onset_above_band_gap_eV": 0.08, "onset_of_direct_absorption_at_10_per_μm_eV": 4.37, "direct_absorption_at_589_nm_per_μm": 0, "efficiency_of_an_ideal_solar_cell_0.5_μm_thick_by_direct_absorption_percent": 6.7}, "ground_state": {"method": "r²SCAN+U", "program": "dft", "energy_above_hull_meV_per_atom": 0, "magnetic_order": "ferrimagnetic", "kind_of_order_is_decided_in_this_method": false}, "notes_on_the_results": {"notes": ["Every transition is moved up by 0.72 eV, which makes the least direct gap 2.75 eV, as in HSE06. That is also its band gap. The calculated cell is nearly 2 copies of a smaller one, whose bands it folds together, so the least direct gap here may be an indirect gap of that smaller cell.", "The transition across r²SCAN+U's least direct gap, at M in this cell's folded zone, is weak: its Kane energy 2|p|²/m is 0.24 eV, as a mean over polarisations (0.36 across c and 0.00 along c). That is summed over the 2 transitions within about 0.03 eV of the lowest. The first transition at that point whose mean Kane energy is 1 eV or more lies 2.48 eV higher.", "Some polarisation reaches 1 per μm at 2.80 eV, and at 3.72 eV all of them do, a spread of 0.92 eV. By axis, it is first reached at 2.80 eV across c and 3.71 eV along c.", "Up to 10 eV, the mean ε₂, smoothed by 0.1 eV, has peaks of 0.99 at 3.2 eV and 6.4 at 6.7 eV.", "The mean index rises by 0.0860 from 656 to 486 nm, for an Abbe number of 14.3, which doesn't count, since the crystal absorbs at or near those wavelengths.", "Sunlight (AM1.5G) offers 3.6 mA/cm² above the band gap of 2.75 eV, of which a film 500 nm thick on a mirror, with no reflection at its front, absorbs 3.0. With only the radiative loss of a perfect absorber with that gap, a film's efficiency would be 6.7%.", "The order of its spins splits polarisations that the given structure makes alike, so the spread of the onsets is unsure, and the birefringence may owe something to that order.", "The remaining notes are on the crystal's structure and ground state.", "The magnetic order is undecided, since the states that were compared may fill their orbitals differently.", "In its magnetic order, a distortion strains the crystal by up to 0.3% and shifts atoms by up to 0.02 Å, which is averaged out in the structure that is given."]}, "run_times": {"this_property": ["HSE06 single point with band energies (28 atoms, 30 k-points, bands at 5 k-points, spin-polarised): 3.3 min on 16 vCPUs (AMD EPYC).", "r²SCAN+U single point with independent-particle optics (28 atoms, 150 k-points, 75-point k-mesh for the optics, 259 bands, k·p interpolation between the k-points, spin-polarised): 2.6 min on 16 vCPUs (AMD EPYC).", "r²SCAN+U single point with independent-particle optics (28 atoms, 150 k-points, 1 k-point for the optics, 93 empty bands, spin-polarised): 4.0 min on 16 vCPUs (AMD EPYC).", "Together these used 2.6 vCPU-hours."]}}